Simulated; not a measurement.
{"formula": "TlPdUSe3", "space_group": "Cmcm", "property": "magnetic ordering temperature, exchange couplings and magnons", "method": {"name": "r²SCAN linear response, with a classical Monte Carlo", "program": "The DFT code and UppASD 6.0.2", "known_error": "Our tests had too few crystals with such spins to give its error."}, "notes": ["These values belong to the calculated collinear order, which may well not be the real one, and another order would have others.", "The spins are turned slightly, with all the electrons free to relax, and the energy is mapped on E = −Σ J e·e over pairs of unit vectors, so a positive J favours parallel spins.", "The response is on a k-mesh of 48 points, with 252 empty bands and a smearing of 0.05 eV.", "The Curie–Weiss temperature is much rougher than an ordering temperature, and can have the wrong sign where couplings compete.", "With the same couplings, quantum spins S would have mean-field and Curie–Weiss temperatures (S + 1)/S times as large as these classical ones.", "The remaining notes are on the crystal's structure and ground state.", "A partly filled 5f shell has several states in r²SCAN, and a calculation can end in one that is up to 0.1 eV per atom above the lowest, with another gap and another ranking of the magnetic orders.", "The ground state's moments on uranium are the spins alone, without the orbital moments that spin–orbit coupling brings. The real moments on uranium, and their order, may be quite different, or they may vanish.", "r²SCAN puts the filled 5f levels of uranium too high and the empty ones too low, so the real gap may be much wider than r²SCAN's.", "r²SCAN+rVV10 can choose the wrong magnetic order, or give one to a crystal that really has none."], "caution": "Some of these results are doubtful; see the notes after them.", "values": {"neel_temperature_K": null}, "structure": {"cell": {"a": 4.078, "b": 13.864, "c": 10.663}, "sites": [["Tl", "4c", 0, 0.2451, 0.25], ["Pd", "4c", 0, 0.5584, 0.25], ["U", "4a", 0, 0, 0], ["Se", "4c", 0, 0.9425, 0.25], ["Se", "8f", 0, 0.3638, 0.5364]], "relaxed_in": "r²SCAN+rVV10", "starting_structure": "a calculated one from the Open Quantum Materials Database"}, "ground_state": {"method": "r²SCAN+rVV10", "program": "dft", "energy_above_hull_meV_per_atom": 0, "magnetic_order": "antiferromagnetic"}, "notes_on_the_results": {"notes": ["Because of the f moments of U, none of the figures below is given as a value.", "In this calculation it is an insulator, with a gap of 0.35 eV. That is judged on a k-mesh, between whose points so narrow a gap may close. Its spins are U 1.35 μB, with what they induce around them. Spin–orbit coupling is left out, and the functional describes the f moments of U badly, so what follows may be far from the truth.", "The chief couplings in meV, each with the first atom's number of such neighbours and how their spins lie: U–U −8.2 (2 at 4.08 Å, opposed), −11.5 (2 at 5.33 Å, opposed), +2.4 (4 at 6.71 Å, parallel), +0.37 (2 at 7.23 Å, parallel), +0.07 (2 at 7.23 Å, opposed), −1.5 (2 at 8.16 Å, parallel), −1.6 (2 at 9.25 Å, parallel), −0.8 (2 at 9.25 Å, opposed).", "All of one atom's couplings add up to: U +46.1 meV. In such a sum each counts as positive where it favours this order. The model fades them out between 7 and 14 Å, and each sum is of the faded ones, though the chief couplings are given whole. In the model, parallel spins lie 41 meV per spin above this order, with the structure held.", "Cooled in UppASD, the model ends in a spiral or canted state, 0.48 meV per spin below this order. That gain is 2.0% of the cooled state's energy. In that state the U–U pairs at 9.25 Å that are parallel in this order have a mean cosine of −0.44, and the U–U pairs at 9.25 Å that are opposed in this order have a mean cosine of −0.47.", "In a classical Monte Carlo (UppASD) the cooled state orders at 99 K, against 184 K in mean field. That state isn't the collinear order that was calculated. The Curie–Weiss temperature is −139 K for these classical spins.", "The remaining notes are on the crystal's structure and ground state.", "The ground state's band edges weren't searched for again with spin–orbit coupling, so its gap with that may be too wide."]}, "run_times": {"this_property": ["r²SCAN single point (24 atoms, 36 k-points, spin-polarised, light settings): 33 s on 16 vCPUs (Intel Xeon).", "r²SCAN single point with exchange couplings (24 atoms, 48 k-points, spin-polarised): 22 min on 32 vCPUs (Intel Xeon).", "UppASD, classical Heisenberg Monte Carlo temperature scan with the model's ground state (4 spins and 152 couplings per cell, supercells of some thousands of spins): 66 s on 16 vCPUs (AMD EPYC).", "Together these used 12 vCPU-hours."]}}